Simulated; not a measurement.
{"formula": "CaVGe3", "space_group": "P6_3/mmc", "property": "magnetocrystalline anisotropy and orbital moments", "method": {"name": "r²SCAN with spin–orbit coupling, in the projected form, by second variation, summed by tetrahedra, without the spins' canting", "program": "dft", "known_error": "On 20 ferromagnetic metals in our tests, given their measured structures and orders, it had the measured easy direction for 16 and the anisotropy constant within a factor of two for 10, but another order can reverse its sign. r²SCAN has no unique form for spins that can tilt. On 60 random magnets with small cells, in the DFT code but with smearing, older PAW data and coarser k-meshes, the spin–orbit part in its multicollinear form, which we trust less, differed from the projected form's by a median of 21%, and had the other sign for 6."}, "notes": ["The anisotropy is for 0 K, and includes the dipolar energy. We haven't tested the orbital moments against measurements."], "caution": "The crystal's structure or ground state is in some doubt; see the notes after the results.", "structure": {"cell": {"a": 6.152, "c": 5.693}, "sites": [["Ca", "2c", "1/3", "2/3", 0.25], ["V", "2a", 0, 0, 0], ["Ge", "6h", 0.8047, 0.6094, 0.25]], "relaxed_in": "r²SCAN", "starting_structure": "a calculated one from the Alexandria database"}, "values": {"anisotropy_constant_MJ_per_m3": 0.017, "anisotropy_energy_meV_per_magnetic_atom": 0.0097, "easy_axis": "[210]", "hard_axis": "b", "direction_is_clear_of_the_k_point_error": true, "orbital_moments_μB": {"spins along [210]": {"V": -0.011}, "spins along c": {"V": -0.009}}}, "ground_state": {"method": "r²SCAN", "program": "dft", "energy_above_hull_meV_per_atom": 69, "magnetic_order": "antiferromagnetic", "kind_of_order_is_decided_in_this_method": false}, "notes_on_the_results": {"notes": ["In the calculated order, spins are opposed in all of the V–V pairs at 2.85 Å. The real crystal's pattern can be another.", "Spin–orbit coupling is added to the collinear state by second variation. In r²SCAN the spin moments within atomic spheres are V ±0.49 μB.", "The easiest direction is [210]. Spins along c cost 0.0097 meV per magnetic atom more, and along b, the hardest, 0.0139. The barrier between the first two is K = 0.0166 MJ/m³, to within about 0.0070 from the k-points and how they are summed. The order has less symmetry than the crystal, and this is for the domain whose spins are reversed by the shortest step along [110] and kept by that along b.", "In meV per magnetic atom, the energy along c less that along [210] is made of +0.0070 from spin–orbit coupling in second variation with smearing, +0.0007 from removing the smearing and +0.0020 from the dipolar fields between the atoms (without a sample's shape). Half the change in each element's spin–orbit energy is Ca +0.0000, V +0.0057, Ge +0.0003. That splits what two elements cause together equally between them, and would add up to the first part if second order were exact.", "Orbital moments are means over a site's atoms, projected on orthogonalised (Löwdin) atomic orbitals, in second variation, and positive where parallel to the atom's spin.", "The dipolar part is summed over the spin density of the run without spin–orbit coupling. It leaves out each atom's field on itself, taking an atom to be all the points that lie nearest to it. With touching spheres as the atoms, it would be +0.0021 meV per magnetic atom, in place of +0.0020.", "In its projected form, r²SCAN sees the spin density only along the direction that is being tested, so a tilt of the spins away from that direction has no exchange field. Symmetry lets the spins cant when they lie along some of these directions. The projected form leaves out the energy of that canting, which can exceed the whole anisotropy, and reverse its sign.", "The finest k-mesh has 864 points. The directions' energies are summed on it by tetrahedra, which have no smearing but converge more slowly with the k-mesh. The density, the spin and orbital moments and the elements' shares have a Gaussian smearing of 0.1 eV. The PAW data and the cutoff, of 429 eV, are the defaults of the DFT code.", "The remaining notes are on the crystal's structure and ground state.", "The magnetic order is undecided, since the lowest states are too close to rank with confidence. Only some starts reach its moments, and DFT often gives such a metal moments that the real one lacks, so this one's may not be real."]}, "run_times": {"this_property": ["r²SCAN single point (20 atoms, 108 k-points, spin-polarised): 22 s on 8 vCPUs (Intel Xeon).", "NumPy and SciPy, dipolar sum over the spin density: 7 s on 8 vCPUs (Intel Xeon).", "r²SCAN single point with force-theorem magnetic anisotropy, continued from the converged state (20 atoms, 108 k-points, 864-point k-mesh for the non-self-consistent bands, spin-polarised): 5.2 min on 8 vCPUs (Intel Xeon).", "Together these used 46 vCPU-minutes."]}}